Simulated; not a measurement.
{"formula": "Sr4TeS3", "space_group": "R-3m", "property": "effective masses", "method": {"name": "r²SCAN+rVV10 without spin–orbit coupling or phonons, as the bare bands' conductivity masses, averaged over each edge's carriers at 300 K", "program": "The DFT code and BoltzTraP2 26.3.1", "known_error": "In our tests against HSE06 with spin–orbit coupling, r²SCAN's mean masses were 8% off for the electrons of 12 semiconductors and 13% off for the holes of nine, which were mostly too light."}, "notes": ["A carrier's mass is the harmonic mean over directions.", "The distance to the next band is the least at one k-point, among the states within 0.1 eV of the edge.", "Spin–orbit coupling on its heavy atoms can change the masses markedly.", "Spin–orbit coupling splits a degenerate valence top, and can make the holes' density-of-states mass lighter.", "Coordinates of k are in the reciprocal axes of the conventional cell.", "The remaining notes are on the crystal's structure and ground state.", "The gap in r²SCAN+rVV10 is typically 20 to 30% too narrow, by our tests.", "With spin–orbit coupling a gap in r²SCAN+rVV10 is usually too narrow, so it needn't be nearer the real one than the gap without."], "structure": {"cell": {"a": 4.357, "c": 42.986}, "sites": [["Sr", "6c", 0, 0, 0.127], ["Sr", "6c", 0, 0, 0.3812], ["Te", "3a", 0, 0, 0], ["S", "3b", 0, 0, 0.5], ["S", "6c", 0, 0, 0.2459]], "relaxed_in": "r²SCAN+rVV10", "starting_structure": "a calculated one from the Alexandria database"}, "values": {"electron_mass_mₑ": 0.41, "electron_masses_by_direction_mₑ": {"in the ab plane": 0.4, "along c": 0.42}, "electron_density_of_states_mass_mₑ": 1.0, "effective_density_of_conduction_states_at_300_K_per_cm3": 2.5e+19, "conduction_bottom_at": "zone-boundary point k = (0, 0.5, 1)", "distance_to_the_next_conduction_band_eV": 0.8, "hole_mass_mₑ": 1.2, "hole_masses_by_direction_mₑ": {"in the ab plane": 0.8, "along c": 43}, "hole_density_of_states_mass_mₑ": 2.3, "effective_density_of_valence_states_at_300_K_per_cm3": 8.9e+19, "valence_top_at": "Γ", "distance_to_the_next_valence_band_eV": 0.0}, "ground_state": {"method": "r²SCAN+rVV10", "program": "dft", "energy_above_hull_meV_per_atom": 31, "magnetic_order": "none"}, "notes_on_the_results": {"notes": ["Two bands meet at the valence top."]}, "run_times": {"this_property": ["r²SCAN+rVV10 single point with band energies (8 atoms, 49 k-points, bands at 30 k-points): 10 s on 4 vCPUs (AMD EPYC).", "r²SCAN+rVV10 single point with band energies, 5 runs (8 atoms, 49 k-points): from 11 s (bands at 170 k-points) to 14 s (bands at 320 k-points) on 16 vCPUs (AMD EPYC), summing to 60 s.", "BoltzTraP2, band interpolation and Boltzmann transport (8 atoms, 4 bands, 667 irreducible k-points): 23 s on 4 vCPUs (AMD EPYC).", "Together these used 18 vCPU-minutes."]}}